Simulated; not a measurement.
{"material": "amorphous SiO₂/largely crystalline HfO₂ with an oxide layer of 50% Ge and 50% La, at 3.6×10¹⁴ cations/cm²", "family": "thinner and thicker dipole layers between amorphous silica and largely crystalline hafnia", "design": {"dopant": "La", "codopant": "Ge", "share": 50, "cations": 4}, "added_cations_1e14_per_cm2": {"Ge": 1.81, "La": 1.81}, "method": "Learned potentials made this structure. NEP89 quenched the two films, and PET-MAD relaxed them, and then, with every mass set to 25 u, melted the middle of the stack at 5000 K, held it at 3200 K for 4.5 ps, cooled it to 1400 K in 9 ps and then to 100 K, and relaxed it. r²SCAN at 500 eV (PAW, Γ point, dipole correction) then relaxed it for up to 12 steps, towards 0.12 eV/Å. Atoms tagged 0 stayed where the potentials put them, and those tagged 2 moved as one body. The undoped stacks' and crystalline oxides' values were calculated beforehand in the DFT code, with the same PAW files. A threshold shift is the vacuum step of a blank, which is the same stack with a layer of HfO₂, less this stack's. The blank's layer has as many cations as this one. What HSE06 adds to the blank is taken from a blank with eight. No cell was tested for whether bonds still join the silica to the hafnia.", "check_against_measurements": "At this dose the method failed its check. With La, Al and Y, mean shifts from the blank were 0.165 V off, where predicting no shift gives 0.166, though the three came out in the measured order. From the stack with no layer, which wasn't the check's zero, they were 0.05 V off. The measured values were interpolated or scaled from other doses, and the other elements and quantities are unchecked at this one. No measured shift was compared for Ge. Measured with La alone, in other stacks: −55 mV for each 10¹⁴/cm² (Suarez-Segovia et al., IEEE Electron Device Letters), and −0.35 V from a cap of unknown dose (Sato et al., VLSI Symposium 2008).", "limits": "There is no silicon channel, gate metal or fixed charge, and the layer was put at the interface by hand. The potentials have no explicit long-range electrostatics. PET-MAD's energies favour large dipoles more than r²SCAN's do, so it probably exaggerates differences between layers. The slab's free faces can set its gap. The melt's height is fixed by an assumed volume for each oxide, which the added thickness mostly repeats.", "note": "This is one small glass. Its step scatters from glass to glass by 0.6 to 1.2 V, depending on the layer, so only the mean of many is a prediction. A state's shares are as the DFT code divides it among the atoms, and another division would give other shares.", "zero_of_the_shifts": "The blank only adds HfO₂ to HfO₂, which should shift nothing, yet its vacuum step lies 0.21 ± 0.05 V from that of the stack with no layer, for an unknown cause. So the zero of these shifts is unsure by about that much, and those from the blank were mostly more negative than the measured ones.", "threshold_shift_of_all_cells_V": {"mean": -0.225, "standard_error": 0.069, "cells": 127, "mean_from_the_stack_with_no_layer": -0.007}, "r2SCAN": {"vacuum_step_hafnia_less_silica_eV": -0.813, "slab_gap_eV": 3.871, "highest_filled_state_shares": {"O": 0.96, "Si": 0.0, "Hf": 0.04, "La": 0.0, "Ge": 0.0}, "lowest_empty_state_shares": {"O": 0.52, "Si": 0.01, "Hf": 0.09, "La": 0.06, "Ge": 0.33}, "threshold_shift_V": -1.03, "largest_force_left_eV_per_angstrom": 0.111, "dopants": {"Ge": {"effective_coordination_number": 3.77, "oxygen_bond_angstrom": 1.76, "share_of_its_oxygens_on_Si": 0.38, "share_of_its_oxygens_on_Hf": 0.62}, "La": {"effective_coordination_number": 5.59, "oxygen_bond_angstrom": 2.441, "share_of_its_oxygens_on_Si": 0.18, "share_of_its_oxygens_on_Hf": 0.82}}, "Si_O_Si_bridges": 45, "oxygens_on_one_Si": 6, "O_O_bonds": 0}, "structure_from_the_learned_potentials": {"cell_angstrom": [10.5, 10.5, 28.0], "elements": "O Si O Si O O O Si Si Si Si O O O O O O O Si O O O O O O O O Si Si O O O Si Si Si Si O O O O O Si O Si Si O O Si O O O Si Si Si O O Si O O O O O O O O O O Si Si O O Si O O O Hf Hf O O O O Hf Hf O O Hf O O O Hf Hf O Hf O O O O O O Hf Hf Hf O Hf Hf O O O O O O O O O Hf Hf Hf O O O O Hf Hf O O O Hf O O Hf O Hf Hf O Hf O O O O Hf O O O O O La O Ge O O O Ge O O La", "tags": "00011100100010000111001100100010110000110000111000011111110011111011111012211122112222122111112111222211121111111112222122222211112121212212222211111111111", "positions_angstrom": [[5.39, 8.342, 5.839], [2.246, 3.444, 5.922], [2.34, 6.485, 7.907], [2.438, 8.916, 11.471], [9.148, 5.171, 10.695], [6.307, 9.183, 12.892], [1.194, 2.421, 5.205], [0.856, 8.887, 6.421], [7.875, 4.397, 10.077], [4.861, 2.137, 6.537], [2.404, 6.354, 6.278], [0.125, 1.775, 7.53], [9.556, 9.427, 10.45], [1.341, 10.381, 5.984], [5.27, 7.155, 8.154], [6.27, 3.005, 6.549], [5.158, 4.375, 8.397], [3.39, 3.735, 10.155], [1.641, 1.26, 11.237], [6.997, 0.294, 14.848], [3.773, 2.955, 5.63], [7.704, 4.504, 8.433], [7.718, 7.87, 15.152], [3.404, 4.756, 12.715], [3.962, 6.274, 5.909], [1.108, 8.76, 8.018], [2.5, 8.037, 10.114], [6.443, 4.4, 7.402], [5.823, 9.786, 6.452], [7.312, 9.922, 5.863], [7.313, 0.284, 10.139], [1.628, 7.661, 5.682], [6.909, 5.793, 12.461], [6.945, 1.695, 10.831], [0.986, 2.712, 8.51], [5.941, 8.342, 9.01], [6.418, 5.698, 6.41], [5.719, 9.681, 8.081], [2.644, 10.494, 11.176], [0.969, 8.728, 12.14], [4.353, 1.982, 8.088], [0.433, 1.247, 6.026], [5.031, 0.62, 5.979], [8.786, 10.09, 6.416], [10.19, 9.712, 11.912], [5.325, 8.382, 10.51], [3.636, 8.458, 12.465], [1.553, 7.498, 8.92], [9.752, 8.802, 6.153], [9.444, 0.815, 5.564], [1.853, 4.984, 5.587], [2.62, 3.984, 11.571], [0.154, 5.159, 10.166], [5.172, 8.157, 12.097], [0.244, 0.747, 11.905], [2.23, 2.479, 12.142], [6.21, 0.36, 13.472], [5.544, 2.33, 10.322], [0.121, 3.906, 9.157], [8.699, 10.322, 8.031], [7.549, 8.286, 9.233], [6.704, 5.112, 10.974], [7.19, 4.821, 13.666], [0.351, 6.627, 9.527], [1.484, 1.773, 9.72], [2.088, 3.343, 7.521], [1.282, 4.858, 11.273], [8.315, 9.714, 9.458], [4.585, 3.106, 9.259], [8.042, 2.824, 10.47], [6.946, 1.34, 12.408], [5.295, 6.881, 6.552], [3.57, 0.53, 19.198], [7.765, 0.551, 22.791], [7.437, 9.301, 20.978], [4.894, 5.943, 18.648], [7.471, 0.569, 16.84], [0.76, 7.488, 19.115], [10.206, 0.556, 22.74], [4.908, 9.307, 20.781], [1.442, 0.873, 15.344], [1.779, 4.026, 17.314], [1.074, 4.051, 21.266], [2.514, 4.049, 22.793], [4.955, 7.555, 22.74], [8.911, 5.801, 22.366], [3.121, 5.34, 17.938], [7.765, 4.051, 22.795], [2.188, 2.3, 20.979], [9.734, 2.386, 18.835], [7.303, 7.441, 17.094], [4.867, 3.96, 15.18], [3.538, 5.269, 14.632], [8.842, 7.807, 18.42], [2.515, 0.55, 22.792], [6.126, 0.589, 19.129], [5.83, 6.075, 16.882], [0.802, 0.528, 19.183], [7.437, 2.302, 20.979], [3.659, 5.8, 22.368], [3.66, 9.299, 22.366], [6.324, 4.052, 21.268], [0.666, 5.762, 17.11], [9.749, 5.824, 18.56], [10.149, 9.357, 18.563], [2.187, 9.301, 20.978], [0.793, 4.006, 19.13], [6.169, 7.539, 19.083], [9.523, 10.134, 16.504], [0.573, 2.195, 17.261], [2.182, 4.009, 15.308], [3.236, 2.496, 17.488], [8.837, 2.092, 15.902], [2.911, 6.895, 15.588], [4.942, 2.179, 18.657], [1.074, 0.551, 21.267], [8.911, 2.301, 22.368], [10.206, 4.056, 22.737], [10.16, 2.308, 20.782], [5.655, 4.057, 19.067], [7.766, 7.55, 22.792], [1.075, 7.551, 21.264], [8.91, 9.3, 22.367], [2.515, 7.549, 22.791], [10.159, 9.31, 20.781], [10.158, 5.81, 20.781], [4.895, 9.461, 18.557], [6.176, 2.116, 16.994], [8.724, 0.672, 18.573], [2.108, 7.294, 17.362], [2.187, 5.799, 20.978], [2.275, 0.562, 17.687], [6.324, 7.551, 21.267], [3.942, 10.307, 16.866], [6.324, 0.55, 21.266], [9.13, 9.518, 13.125], [7.438, 5.8, 20.98], [10.206, 7.556, 22.737], [6.502, 9.347, 17.21], [3.66, 2.3, 22.368], [4.91, 2.306, 20.784], [4.955, 4.055, 22.739], [4.956, 0.552, 22.739], [4.908, 5.809, 20.783], [1.345, 9.218, 17.363], [3.637, 1.901, 14.994], [5.508, 6.694, 12.693], [7.925, 8.334, 13.548], [8.008, 7.045, 12.384], [3.699, 7.776, 18.475], [8.474, 5.803, 16.951], [10.314, 1.122, 15.921], [4.663, 0.662, 13.495], [8.718, 4.014, 18.73], [7.16, 4.138, 15.869]]}, "structure_after_r2SCAN": {"cell_angstrom": [10.5, 10.5, 28.0], "elements": "O Si O Si O O O Si Si Si Si O O O O O O O Si O O O O O O O O Si Si O O O Si Si Si Si O O O O O Si O Si Si O O Si O O O Si Si Si O O Si O O O O O O O O O O Si Si O O Si O O O Hf Hf O O O O Hf Hf O O Hf O O O Hf Hf O Hf O O O O O O Hf Hf Hf O Hf Hf O O O O O O O O O Hf Hf Hf O O O O Hf Hf O O O Hf O O Hf O Hf Hf O Hf O O O O Hf O O O O O La O Ge O O O Ge O O La", "tags": "00011100100010000111001100100010110000110000111000011111110011111011111012211122112222122111112111222211121111111112222122222211112121212212222211111111111", "positions_angstrom": [[5.39, 8.342, 5.839], [2.246, 3.444, 5.922], [2.34, 6.485, 7.907], [2.394, 8.931, 11.475], [9.131, 5.189, 10.69], [6.236, 9.25, 12.772], [1.194, 2.421, 5.205], [0.856, 8.887, 6.421], [7.854, 4.428, 10.073], [4.861, 2.137, 6.537], [2.404, 6.354, 6.278], [0.125, 1.775, 7.53], [9.558, 9.483, 10.433], [1.341, 10.381, 5.984], [5.27, 7.155, 8.154], [6.27, 3.005, 6.549], [5.158, 4.375, 8.397], [3.341, 3.753, 10.096], [1.641, 1.28, 11.227], [6.83, 0.297, 14.749], [3.773, 2.955, 5.63], [7.704, 4.504, 8.433], [7.548, 7.964, 15.019], [3.427, 4.838, 12.596], [3.962, 6.274, 5.909], [1.108, 8.76, 8.018], [2.467, 8.032, 10.13], [6.443, 4.4, 7.402], [5.823, 9.786, 6.452], [7.312, 9.922, 5.863], [7.289, 0.322, 10.111], [1.628, 7.661, 5.682], [6.879, 5.86, 12.395], [6.92, 1.731, 10.808], [0.986, 2.712, 8.51], [5.941, 8.342, 9.01], [6.418, 5.698, 6.41], [5.719, 9.681, 8.081], [2.619, 10.499, 11.152], [0.926, 8.764, 12.142], [4.353, 1.982, 8.088], [0.433, 1.247, 6.026], [5.031, 0.62, 5.979], [8.786, 10.09, 6.416], [10.168, 9.768, 11.902], [5.251, 8.406, 10.467], [3.587, 8.47, 12.465], [1.553, 7.498, 8.92], [9.752, 8.802, 6.153], [9.444, 0.815, 5.564], [1.853, 4.984, 5.587], [2.604, 4.021, 11.523], [0.13, 5.169, 10.153], [5.112, 8.19, 12.051], [0.24, 0.795, 11.897], [2.246, 2.51, 12.119], [6.088, 0.409, 13.369], [5.511, 2.359, 10.322], [0.121, 3.906, 9.157], [8.699, 10.322, 8.031], [7.54, 8.307, 9.265], [6.669, 5.179, 10.906], [7.168, 4.868, 13.57], [0.335, 6.626, 9.496], [1.492, 1.776, 9.709], [2.088, 3.343, 7.521], [1.243, 4.864, 11.27], [8.299, 9.743, 9.464], [4.564, 3.116, 9.248], [8.016, 2.859, 10.462], [6.916, 1.382, 12.376], [5.295, 6.881, 6.552], [3.28, 0.603, 18.942], [7.464, 0.636, 22.535], [7.136, 9.386, 20.722], [4.599, 6.018, 18.398], [7.185, 0.624, 16.747], [0.483, 7.554, 18.861], [9.904, 0.641, 22.484], [4.607, 9.392, 20.526], [1.162, 0.941, 15.092], [1.502, 4.113, 17.032], [0.773, 4.136, 21.011], [2.213, 4.135, 22.537], [4.654, 7.641, 22.484], [8.609, 5.886, 22.111], [2.838, 5.41, 17.68], [7.464, 4.136, 22.539], [1.886, 2.386, 20.723], [9.481, 2.465, 18.579], [7.016, 7.516, 16.918], [4.704, 3.982, 15.022], [3.449, 5.377, 14.513], [8.567, 7.894, 18.218], [2.214, 0.635, 22.537], [5.847, 0.666, 18.864], [5.528, 6.162, 16.622], [0.528, 0.624, 18.925], [7.136, 2.388, 20.724], [3.358, 5.886, 22.112], [3.359, 9.385, 22.111], [6.023, 4.138, 21.012], [0.394, 5.848, 16.836], [9.5, 5.906, 18.319], [9.885, 9.432, 18.327], [1.886, 9.386, 20.722], [0.506, 4.099, 18.863], [5.881, 7.6, 18.844], [9.269, 10.212, 16.327], [0.318, 2.28, 16.997], [2.022, 4.137, 15.059], [2.954, 2.586, 17.244], [8.563, 2.156, 15.742], [2.709, 7.017, 15.367], [4.65, 2.263, 18.403], [0.772, 0.636, 21.011], [8.61, 2.387, 22.112], [9.904, 4.142, 22.481], [9.858, 2.393, 20.527], [5.372, 4.136, 18.806], [7.464, 7.636, 22.536], [0.773, 7.636, 21.009], [8.609, 9.386, 22.111], [2.213, 7.635, 22.535], [9.857, 9.395, 20.525], [9.857, 5.895, 20.526], [4.584, 9.539, 18.303], [5.894, 2.168, 16.769], [8.465, 0.738, 18.407], [1.837, 7.379, 17.098], [1.886, 5.885, 20.722], [1.989, 0.649, 17.433], [6.023, 7.636, 21.011], [3.674, 10.416, 16.604], [6.022, 0.636, 21.01], [9.075, 9.597, 13.08], [7.136, 5.885, 20.725], [9.904, 7.641, 22.482], [6.203, 9.408, 17.002], [3.358, 2.385, 22.113], [4.608, 2.392, 20.528], [4.654, 4.14, 22.484], [4.654, 0.638, 22.483], [4.607, 5.895, 20.527], [1.089, 9.294, 17.124], [3.436, 1.975, 14.777], [5.476, 6.74, 12.655], [7.845, 8.424, 13.443], [7.958, 7.127, 12.292], [3.419, 7.845, 18.23], [8.203, 5.901, 16.76], [10.037, 1.186, 15.682], [4.554, 0.74, 13.303], [8.439, 4.068, 18.435], [6.976, 4.168, 15.77]]}, "run_times": ["melt and quench of 2 cells with the learned potential PET-MAD, 64 runs (155 atoms): 2,180 to 5,433 s each on 4 vCPUs (AMD EPYC, Intel Xeon).", "r²SCAN relaxation, 128 runs (155 atoms): 104 to 811 s each on 16 vCPUs (AMD EPYC, Intel Xeon).", "HSE06 single point, 4 runs (155 atoms): 494 to 588 s each on 16 vCPUs (AMD EPYC)."]}